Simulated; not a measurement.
{"fragment": "CoH(tmeda)Cl", "formula": "CoC6H17N2Cl", "abbreviations": {"tmeda": "tetramethylethylenediamine, C6H16N2"}, "face": "CoAl(110)", "about": "Part of a network of reactions for the thermal atomic layer deposition of CoAl on itself. The slab was cut from the crystal at rev-vdW-DF2's lattice (a = 2.839 Å), and is 6.2 Å thick, with its lowest 50% of atoms held and Al and Co outermost. It's the face that NiAl and RhAl have lowest in rev-vdW-DF2, and its surface energy is 5% above that of CoAl's own lowest, (210), at the middle of the film's range of chemical potentials. In rev-vdW-DF2's tests of this slab with Cl, CO and an adatom, a finer k-mesh than the energies' moved an energy of adsorption by up to 0.02 eV (0.8%), a wider cell (where the site was the same) by 0.006 eV (0.3%), and more held layers by 0.04 eV (1.9%), where the percentages are of those energies' mean size. The clean slab has no moment in rev-vdW-DF2, but r²SCAN+rVV10 has a magnetic state that is 41 meV an atom lower, which isn't used.", "method": "Plane-wave PAW DFT. rev-vdW-DF2 made the structures and vibrations, from starts that learned potentials proposed, and r²SCAN+rVV10, optB88-vdW and RPBE are single points on those structures. optB88-vdW is close kin to rev-vdW-DF2, so their agreement shows little, and RPBE has no dispersion, so it binds large fragments too weakly. A star marks what is adsorbed. Each fragment is alone in its cell on a clean face, where a film that grows is crowded and rough. Energies are electronic, with no zero-point energy unless they say so. The slab is Al56Co56, with its lowest 56 atoms held, in a cell of 1.60 nm² by 25 Å, with a dipole correction. Its k-mesh is 2×2 shifted for structures and 2×2 shifted for energies, which are extrapolated from a Gaussian smearing of 0.2 eV. Each energy had a search for lower electronic states. rev-vdW-DF2's also tested for a magnet, and the other methods have spin only where it found one. Free molecules and solids were relaxed in rev-vdW-DF2 too, in cells and meshes of their own, and each method has one cutoff for them and the slab. Atoms count as bonded within 1.22 times the sum of their covalent radii plus 0.1 Å, and hollows of different stacking aren't told apart. Wavenumbers are with the slab held still, so by the reduced mass the stretch of a bond to one of its atoms is too low, by up to about half where that atom is much the lighter.", "search": "The learned potential PET-MAD relaxed 112 starts, which were made by docking it at random sites. It then tried 96 changes to the lowest. Another learned potential relaxed 144 more starts. DFT relaxed 5 of the proposed structures.", "known_errors": ["Against 9 binding energies of H, O and small molecules on Ru, Rh and Ir, derived from measurements, the mean absolute error was 0.33 eV (29% of the mean size) in rev-vdW-DF2, 0.49 (43%) in r²SCAN+rVV10, 0.33 (29%) in optB88-vdW and 0.29 (25%) in RPBE. In rev-vdW-DF2, all of them were too strong. RPBE's error is mostly that of NH₃ and two alkanes, which it binds too weakly or not at all. In rev-vdW-DF2, 7 differences between them of over 0.2 eV (0.61 on average) were 25% off, and 100% had the right sign. So rev-vdW-DF2 missed our pass mark (0.2 eV and 25%, with differences under 50% off and 85% right in sign). Trends between faces are barely tested. No measured case had a halogen, a precursor or a large ligand, or was on Mo or a compound.", "In all 26 whole reactions that were checked against tabulated enthalpies (of metal halides, carbonyls and RuO₄), all four methods put the way from the gaseous precursor to the film too far uphill, by a mean 1.6 to 1.9 eV a molecule (47% to 57% of the mean size). Their spread doesn't show this error, and how it's shared among the steps is unknown.", "A random 75 early fragments were searched again, about three times as hard and from another seed. In rev-vdW-DF2 that found a state over 0.1 eV lower (3% of a mean formation energy) in 6 of them, by at most 0.8 eV. The larger ones among them had had about 50 to 65 starts on PET-MAD, where later ones have 112."], "first_starts_that_became_something_else_on_PET-MAD": {"CoH(tmeda)* + Cl*": 35, "Co(tmeda)Cl* + H*": 1}, "formation_energy_eV": {"reaction": "Co(solid) + 6 CH4(g) + 2 NH3(g) + HCl(g) → CoH(tmeda)Cl* + 7 H2(g)", "rev-vdW-DF2": 2.94, "optB88-vdW": 2.73, "RPBE": 6.08, "range": "3.35 eV, 86% of their mean size (0.21 eV without RPBE)", "signs": "agree"}, "in_rev-vdW-DF2": {"bonded": "Co to 2 Al and 1 Co; Cl to 1 Al and 2 Co; H to 1 Co", "bonds_to_the_slab_Å": {"Co1–Al(s)": [2.42, 2.57], "Co1–Co(s)": [2.44], "Cl26–Co(s)": [2.33, 2.4], "Cl26–Al(s)": [2.71], "H27–Co(s)": [1.58]}, "own_bonds_Å": {"Co1–N6": 2.17, "C2–N6": 1.48, "N6–C7": 1.48, "N6–C11": 1.48, "C11–C14": 1.51, "Co1–N17": 2.2, "C14–N17": 1.48, "N17–C18": 1.48, "N17–C22": 1.48, "Co1–Cl26": 2.59, "Co1–H27": 1.7}, "bader_charge_e": -0.6, "bader_charges_e": {"Co1": 0.16, "C2": 0.29, "N6": -0.94, "C7": 0.29, "C11": 0.31, "C14": 0.31, "N17": -0.94, "C18": 0.3, "C22": 0.29, "Cl26": -0.61}, "work_function_eV": {"clean": 5.01, "with_it": 3.59}, "d_band_centre_of_the_bonded_atoms_when_clean_eV": -0.72, "moment_of_the_cell_μB": 3.44, "largest_move_of_a_slab_atom_Å": 0.19, "wavenumbers_cm-1": "43 55 63 77 91 98 113 120 141 186 190 204 211 225 232 247 278 286 298 308 370 393 434 437 442 457 473 581 761 785 890 919 937 983 994 1002 1027 1050 1077 1080 1104 1141 1165 1192 1217 1227 1265 1268 1334 1367 1386 1386 1409 1416 1419 1422 1424 1428 1435 1438 1444 1449 1451 1456 1536 2881 2884 2885 2889 2893 2900 2955 2966 2978 2987 2992 3001 3023 3031 3038 3049", "poses_and_their_eV_above_it_on_the_structures_mesh": [["Co to 2 Al and 1 Co; Cl to 1 Al and 2 Co; H to 1 Co", 0.0], ["Co to 2 Al and 1 Co; Cl to 1 Co; H to 1 Co", 0.03]], "structure_Å": "Co1 0.00 0.00 1.84; C2 -2.21 -1.15 3.47; H3 -2.67 -1.59 2.58; H4 -2.62 -1.65 4.37; H5 -2.49 -0.09 3.49; N6 -0.74 -1.32 3.40; C7 -0.45 -2.77 3.30; H8 -0.84 -3.30 4.19; H9 -0.93 -3.18 2.40; H10 0.63 -2.92 3.22; C11 -0.10 -0.80 4.64; H12 0.95 -1.14 4.63; H13 -0.58 -1.25 5.53; C14 -0.17 0.71 4.70; H15 0.28 1.07 5.65; H16 -1.22 1.04 4.70; N17 0.51 1.32 3.54; C18 1.97 1.38 3.77; H19 2.46 1.77 2.87; H20 2.19 2.06 4.62; H21 2.38 0.39 3.99; C22 0.02 2.70 3.35; H23 -1.06 2.70 3.14; H24 0.22 3.31 4.26; H25 0.54 3.15 2.50; Cl26 2.29 -1.20 1.82; H27 -1.26 1.08 1.47; Al(s) 1.30 0.36 -0.16; Al(s) -1.02 -1.41 -0.05; Co(s) -1.04 1.06 -0.10; Co(s) 1.37 -2.16 -0.10; Co(s) 3.59 -0.62 -0.11"}, "doubts": ["Some of these results are doubtful; see the notes after them."], "notes_on_the_results": {"doubts": ["It has a moment, but r²SCAN+rVV10 would make the whole slab a magnet. So that method ran without spin, and its energy includes rev-vdW-DF2's change with spin, of -0.41 eV.", "It had the program's warning on its electronic state: unconfirmed state.", "The solid metal has r²SCAN+rVV10's own change with spin, which is larger than rev-vdW-DF2's. So no energy against it is given in that method where the surface takes rev-vdW-DF2's.", "In DFT 2 of its 5 starts didn't stay whole, and the lowest of those became CoH(tmeda)* + Cl*, so this minimum may be a high and short-lived one, whose energy is no guide to how strongly the face binds it."]}, "run_times": ["a search for a fragment's poses with the learned potential PET-MAD (139 atoms): 920 s on 16 vCPUs (AMD EPYC).", "relaxations with a learned potential, and not DFT (139 atoms): 54 s on one shared H100.", "rev-vdW-DF2 relaxation of a slab, 6 runs (112 to 139 atoms): 90 to 1,717 s each on 16 vCPUs (AMD EPYC, Intel Xeon).", "rev-vdW-DF2 single point on a slab, with a search for lower electronic states, 5 runs (112 to 139 atoms): 39 to 1,144 s each on 16 vCPUs (AMD EPYC).", "r²SCAN+rVV10 single point on a slab, with a search for lower electronic states, 2 runs (112 to 139 atoms): 229 to 249 s each on 16 vCPUs (AMD EPYC).", "optB88-vdW single point on a slab, with a search for lower electronic states, 2 runs (112 to 139 atoms): 59 to 2,204 s each on 16 vCPUs (AMD EPYC).", "RPBE single point on a slab, with a search for lower electronic states, 2 runs (112 to 139 atoms): 37 to 946 s each on 16 vCPUs (AMD EPYC).", "rev-vdW-DF2 force constants of an adsorbate by finite differences in the DFT code, 5 runs (139 atoms): 1,288 to 2,837 s each on 16 vCPUs (AMD EPYC, Intel Xeon)."]}